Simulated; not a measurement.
{"property": "adsorption energy", "adsorbate": "CF4", "adsorbate_name": "carbon tetrafluoride", "adsorbate_formula": "CF4", "surface": "bare rutile SnO₂(110)", "series": ["Adsorption of the fluoromethanes on bare rutile SnO₂(110), changing the number of F", "Adsorption of the fluorocarbons on bare rutile SnO₂(110), changing the carbon frame", "Adsorption of compounds of C on bare rutile SnO₂(110), changing the ligands", "Adsorption of CF4 on bare oxides, changing the oxide", "Adsorption of CF4 on rutile SnO₂(110), changing how the surface is ended"], "definition": "The energy of the slab with one adsorbate, less those of the relaxed clean slab and the free adsorbate, so that a negative one means binding. It has no zero-point, thermal or spin–orbit term.", "method": "Plane-wave PAW DFT, with a dipole correction and Gaussian smearing of 0.01 eV, extrapolated to none. r²SCAN+rVV10 relaxed the slabs at a cutoff of 570 eV with the Γ point. rev-vdW-DF2, RPBE-D3, HSE06-D3 and ωB97M-V are self-consistent single points on those structures, at 510 eV (570 for ωB97M-V). D3 is the dftd3 library's, with zero damping for RPBE and Becke–Johnson damping for HSE06. The free adsorbate is in a box, at Γ. The DFT code's cutoffs are the middle of a smooth edge, and its single points have its search for lower electronic states. The slab's runs have no spin, and that with the adsorbate was tested for a magnetic state.", "slab": "The slab was cut from the bulk crystal, with 4 trilayers, of which the lowest 2 are held. Its back is bare and relaxed. Its cell has 96 O and 48 Sn, and one adsorbate on one side, which is 0.78 per nm².", "search": "The learned potential PET-MAD with D3 and another learned potential proposed poses from 208 starts and 48 further moves. DFT took a few steps in 10 trials, and went on to relax 4. The search was for the whole molecule, and didn't look for its reactions, whose products may lie much lower. Starts were put in contact, so a barrier may lie between the gas and a structure here.", "known_errors": "Against 25 measured energies of small molecules on bare MgO, TiO₂ and ZnO, r²SCAN+rVV10 passed our check. It missed them by 0.12 eV on average (20% of their mean), always binding too strongly, and changes between like cases by 0.08 eV (23%). The other methods' errors in the energies were 9% in rev-vdW-DF2, 17% in RPBE-D3, 24% in HSE06-D3 and 19% in ωB97M-V. None of those adsorbates had F, so this case counts as unchecked. In 76 adsorptions of molecules on silicon and, less often, its oxide and nitride, mostly weak ones, the mean differences from our values corrected to CCSD(T) were 8% (0.05 eV) for r²SCAN+rVV10, 10% for rev-vdW-DF2, 12% for ωB97M-V, 15% for RPBE-D3 and 17% for HSE06-D3. In 70 random cases, two searches that were at least as thorough as this one differed by over 0.05 eV in five (by up to 1.2 eV, or about 50%), and in a sixth only one of them found a minimum with the molecule whole. So a lower structure is missed in a few per cent or more. In 25 cases, 1.3 to 2 times the area moved the energy by 0.02 eV on average (1%), and 0.19 at most. In 27 cases on nine crystalline faces, a slab half as thick again moved it by 0.01 eV on average (1%) and 0.08 at most, but on rutile TiO₂(110) the thickness moved it by up to 0.3 eV (12%).", "notes": ["Binding on this face changes with the number of layers. On the bare slab, split water is bound about 0.1 eV (6%) more weakly than with five or six."], "adsorption_energy_eV": {"r²SCAN+rVV10": -0.47, "rev-vdW-DF2": -0.28, "RPBE-D3": -0.14, "HSE06-D3": -0.32, "ωB97M-V": -0.48}, "agreement": "The 5 functionals agree on the sign. They span 0.34 eV, or 72% of r²SCAN+rVV10's value.", "in_r²SCAN+rVV10": {"geometry": {"about": "A bond here is a distance within 0.4 Å of the sum of two covalent radii, or 0.3 Å with H.", "binding": "No atom of it is within bonding distance of the surface, and it has no ordinary hydrogen bond.", "pair_that_comes_nearest_to_a_bond_ang": {"adsorbate F to surface Sn": 2.74}, "height_of_its_lowest_F_over_the_outermost_O_ang": 1.13, "its_most_changed_bonds_free_and_adsorbed_ang": {"C–F": [[1.324, 1.349], [1.324, 1.347], [1.324, 1.302], [1.324, 1.307]]}, "largest_move_in_the_slab_but_for_H_ang": {"O": 0.07}, "shortest_distance_to_its_periodic_images_ang": 9.93}, "parts_of_the_energy_eV": {"straining_the_slab": 0.01, "straining_the_adsorbate": 0.03, "joining_the_two_in_those_shapes": -0.51}, "rVV10's_term_within_the_whole_eV": -0.24, "bader_charges_e": {"net_on_the_adsorbate's_atoms": -0.01}, "dipole_of_the_free_adsorbate_debye": 0.0, "shift_of_the_vacuum_level_on_adsorption_eV": -0.34, "vibrations": {"about": "Harmonic and unscaled. The slab is fixed. Modes against the surface are rough, and those under 100 cm⁻¹ aren't listed.", "free_per_cm": [1242, 1238, 1238, 901, 623, 623, 623, 429, 429], "adsorbed_per_cm": [1307, 1226, 1111, 887, 620, 616, 612, 430, 429, 120], "change_of_zero_point_energy_on_adsorption_eV": 0.02}, "structure": {"about": "In Å, from the slab's nearest atom, with z along the outward normal.", "cell_ang": [[11.709, 0.0, 0.0], [4.018, 10.997, 0.0], [0.0, 0.0, 30.0]], "adsorbate": ["C -1.47 -0.65 3.40", "F -2.21 0.40 3.57", "F -0.37 -0.32 2.69", "F -1.10 -1.17 4.54", "F -2.16 -1.58 2.70"], "nearest_atoms_of_the_slab": ["Sn 0.00 0.00 0.00", "Sn -2.62 -1.83 0.00", "O -0.59 -1.94 0.21", "O -2.03 0.11 0.26", "O -1.92 2.74 1.56", "O -4.54 0.91 1.56", "O 2.03 -0.10 0.28", "O -3.22 -3.77 0.28", "O 0.60 1.94 0.28", "O -4.65 -1.73 0.28", "O 1.91 -2.74 1.56", "O -0.70 -4.56 1.56", "Sn -3.23 1.83 0.39"]}}, "orbital_levels_from_the_vacuum_eV": {"about": "A thin slab's edges differ from a thick crystal's, and may be those of either face. An empty level within 1.2 eV of the vacuum is left out.", "r²SCAN+rVV10": {"clean_slab_over_the_whole_zone": {"highest_filled": -7.83, "lowest_empty": -6.4}, "free_adsorbate": {"highest_filled": -10.92}, "with_the_adsorbate_on_the_mesh": {"highest_filled": -7.52, "lowest_empty": -6.04, "shares_of_those_on_the_adsorbate": [0.0, 0.0]}}, "HSE06": {"clean_slab_over_the_whole_zone": {"highest_filled": -8.64, "lowest_empty": -6.22}, "free_adsorbate": {"highest_filled": -12.25}, "with_the_adsorbate_on_the_mesh": {"highest_filled": -8.35, "lowest_empty": -5.88, "shares_of_those_on_the_adsorbate": [0.0, 0.0]}}}, "runs_below": "They are those on the slab with its adsorbate, and any that ran out of memory. The references' had like inputs, and are left out with their warnings. The first steps were stopped after six on purpose, which the DFT code can call a failure.", "run_times": ["relaxations with a learned potential, and not DFT (149 atoms): 26 s on one shared H100.", "search for poses with the learned potential PET-MAD-S 1.6.0 and D3 (149 atoms): 1,218 s on 16 vCPUs (Intel Xeon).", "r²SCAN+rVV10 first steps from several poses in the DFT code, 3 runs (149 atoms): 240 to 927 s each on 8 vCPUs (AMD EPYC, Intel Xeon).", "r²SCAN+rVV10 relaxation, 3 runs (149 atoms): 170 to 265 s each on 8 vCPUs (AMD EPYC, Intel Xeon).", "r²SCAN+rVV10 forces at displaced structures, for vibrations, in the DFT code (149 atoms): 707 s on 8 vCPUs (AMD EPYC).", "r²SCAN+rVV10 single point (149 atoms): 195 s on 8 vCPUs (AMD EPYC).", "rev-vdW-DF2 and RPBE single points (149 atoms): 47 s on 8 vCPUs (AMD EPYC).", "HSE06 single point (149 atoms): 494 s on 8 vCPUs (AMD EPYC).", "ωB97M-V single point (149 atoms): 1,333 s on 8 vCPUs (AMD EPYC)."]}